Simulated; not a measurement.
{"material": "amorphous Ge₃₅Sb₃₄Se₃₁", "family": "selector and phase-change alloys", "design": {"base": "Sb", "second": "Se", "second_percent": 31, "third": "Ge", "third_percent": 35, "fourth": null, "fourth_percent": 0}, "nominal_atomic_percent": {"Ge": 35.0, "Sb": 34.0, "Se": 31.0}, "method": "A learned potential (a NEP) cooled 6 melts of about 100 atoms (starting temperature 1200 K) at 0.7 K/ps, under 0.3 GPa, and another, PET-MAD, annealed them. r²SCAN+rVV10 then relaxed each glass's atoms and volume at 0 K. The melts were cooled under a load, which was chosen to bring six trial glasses near their measured densities. So fast a quench leaves more disorder than a real glass has, and the composition may really crystallise or unmix. The cells were relaxed in r²SCAN+rVV10 at one k-point, without spin, first by VASP and then more tightly by our DFT code, which moved a cell's atoms by up to 0.07 Å. The density, the neighbours, the spectrum and HSE06's levels are our DFT code's, of the cells as it left them. The moduli, the formation energy and any dielectric constant are VASP's, of the cells as VASP had left them. A cell counts as relaxed if no force is over 0.15 eV/Å. A learned potential proposes how the ions follow a strain or a field, and directions in which it slides are pinned. That can leave one cell's modulus a fifth too high. The moduli are Voigt's averages, an upper bound. Neighbours are counted within 0.4 Å of the sum of their covalent radii but not across four-membered rings, and their means are over the atoms. The mean bond length averages each kind of bond's median. The formation energy is from the elements' crystals and molecules, whose runs had their own cutoff and k-meshes, with no correction. The electrons' responses are plain r²SCAN's. The spectrum is our DFT code's, of independent electrons on a 2×2×2 mesh, with the empty bands raised by HSE06's shift. Tauc's line is fitted where α is 100,000 to 400,000 per cm. The index is at 1550 nm, from that spectrum alone. The index leaves out the defects' absorption, below the Tauc gap or under 0.25 eV in r²SCAN. A nearly gapless cell's index can be a fifth from the others'. In plain r²SCAN the mean gap of the cells is 0.40 eV at Γ, but 0.18 eV on the spectrum's mesh, so a gap at Γ can overstate a cell's band gap.", "check_against_measurements": {"summary": "Against measurements on chalcogenide films and glasses, this method's mean error, and its root-mean-square error in a change, were: density 3% low and 4% (32 cases, and 1 with no value); Young's modulus 14% low and 20% (32 cases); index 7% high and 11% (18 cases); dielectric constant κ 4% high and 24% (8 cases, and 2 with no value); Tauc gap 22% low and 29% (27 cases). Over amorphous materials of all sorts, they were 1% high and 2% for 50 bond lengths, and 1% high and 13% for 53 coordination numbers. Between like materials the Tauc gap did no better than predicting no change. There were too few cases to judge dielectric constant κ. No formation energy or thermal conductivity was compared. The check didn't have our DFT code's relaxation, spectra and levels, so the errors with those are untested.", "properties": {"density": {"bar": "met", "least_change_taken_as_resolved": "10%"}, "Young's modulus": {"bar": "missed, with an error in a change of 20%, against a bar of 13% and 44% for predicting no change", "least_change_taken_as_resolved": "22%"}, "refractive index": {"bar": "missed, with an error in a change of 11%, against a bar of 3.5% and 22% for predicting no change", "least_change_taken_as_resolved": "13%"}, "mean bond length": {"bar": "missed, with an error in a change of 2.7% among films, against a bar of 2% and 22% for predicting no change", "least_change_taken_as_resolved": "4%"}, "mean coordination number": {"bar": "missed, with an error in a change of 13% (15% among films), against a bar of 10% and 69% for predicting no change", "least_change_taken_as_resolved": "17%"}}, "failed": {"Tauc gap, between like materials": "an error in a change of 29%, against a bar of 9% and 24% for predicting no change"}}, "density_g_per_cm3": {"mean": 5.37, "standard_error": 0.026, "cells": 6}, "youngs_modulus_gpa": null, "refractive_index": {"mean": 4.6, "standard_error": 0.033, "cells": 6}, "tauc_gap_ev": {"mean": 0.414, "standard_error": 0.048, "cells": 6}, "mean_coordination": {"mean": 3.083, "standard_error": 0.021, "cells": 6}, "mean_bond_length_angstrom": {"mean": 2.608, "standard_error": 0.003, "cells": 6}, "formation_energy_ev_per_atom": {"mean": -0.012, "standard_error": 0.003, "cells": 6}, "reuss_lower_bound_on_youngs_modulus_gpa": null, "neighbours": {"Ge": {"Ge": {"number": 1.286, "median_distance_angstrom": 2.499}, "Sb": {"number": 1.095, "median_distance_angstrom": 2.696}, "Se": {"number": 1.438, "median_distance_angstrom": 2.428}}, "Sb": {"Ge": {"number": 1.127, "median_distance_angstrom": 2.696}, "Sb": {"number": 1.52, "median_distance_angstrom": 2.898}, "Se": {"number": 0.505, "median_distance_angstrom": 2.646}}, "Se": {"Ge": {"number": 1.624, "median_distance_angstrom": 2.428}, "Sb": {"number": 0.554, "median_distance_angstrom": 2.646}}}, "spectrum": {"note": "Near and below the gap it includes the defect states that so fast a quench leaves. There one cell's transition can dominate, and so coarse a mesh can exaggerate it. Points that those lowest transitions dominate are left out.", "photon_energy_ev": [0.9, 1.4, 1.9, 2.4, 2.9, 3.4], "epsilon_2": [8.146, 11.114, 13.697, 15.669, 16.12, 15.831]}, "each_cells_hse06_gap_between_levels_at_gamma_ev": [0.498, 0.497, 0.68, 0.743, 0.531, 0.604], "hse06_shift_of_the_spectrum_ev": 0.261, "each_cells_refractive_index": [4.704, 4.473, 4.643, 4.549, 4.594, 4.663], "notes_on_the_results": {"why_null": "Values of youngs_modulus_gpa and reuss_lower_bound_on_youngs_modulus_gpa that aren't known to be sound are left out.", "remarks": ["Cell 1 gave no response to a field. As VASP had left it, its Born charges missed their sum rule by over 0.1 e an atom, as a stalled run's can, and it is left out.", "Cell 2 gave no response to a field. As VASP had left it, its ε∞ was very uneven or far too large, as a level in the gap can make it, and is left out.", "Cell 3 gave no response to a field. As VASP had left it, its Born charges missed their sum rule by over 0.1 e an atom, as a stalled run's can, and it is left out.", "HSE06's highest filled and lowest empty levels at Γ may be a defect's.", "HSE06's shift is how much further apart it puts the six levels on each side of the gap, on average, than r²SCAN does.", "Tauc's line is fitted to the cells' mean r²SCAN spectrum of independent electrons, raised by HSE06's shift, where α is 100,000 to 400,000 cm⁻¹.", "The cells that have a spectrum have a mean density of 5.370 g/cm³.", "These cells' mean spectrum absorbs at the index's wavelength (α is about 70,000 cm⁻¹), so that figure is the real part."]}, "run_times": ["melt and quench on a learned NEP in LAMMPS, and an anneal on PET-MAD-S 1.6, 6 runs (100 atoms): 986 to 1,136 s each on 4 vCPUs (AMD EPYC).", "r²SCAN+rVV10 relaxation in our DFT code, 6 runs (100 atoms): 76 to 94 s each on 8 vCPUs (AMD EPYC).", "r²SCAN optical spectrum and HSE06 levels in our DFT code, 6 runs (100 atoms): 129 to 293 s each on 16 vCPUs (AMD EPYC, Intel Xeon)."]}